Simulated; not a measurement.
{"formula": "MgIn4SnS8", "space_group": "R3m", "property": "band gap", "method": {"name": "HSE06, without phonons or spin–orbit coupling, but for the values that name the coupling", "program": "dft", "known_error": "In our tests HSE06 closed several narrow gaps, of up to 0.3 eV, and an optical one of 0.75 eV. A zero can also be false where the real crystal has a lower symmetry."}, "notes": ["The calculation keeps the crystal's symmetry, so it could miss a gap that needs orbitals or charges to order, or atoms to pair."], "values": {"band_gap_eV": 0.0, "band_gap_with_spin_orbit_eV": 0.0}, "structure": {"cell": {"a": 7.795, "c": 18.938}, "sites": [["Mg", "3a", 0, 0, 0], ["In", "3a", 0, 0, 0.2395], ["In", "9b", 0.1702, 0.8298, 0.4535], ["Sn", "3a", 0, 0, 0.6249], ["S", "3a", 0, 0, 0.3769], ["S", "3a", 0, 0, 0.8658], ["S", "9b", 0.1626, 0.8374, 0.7131], ["S", "9b", 0.1742, 0.8258, 0.1968]], "relaxed_in": "r²SCAN", "starting_structure": "a calculated one from the Alexandria database"}, "ground_state": {"method": "r²SCAN", "program": "dft", "energy_above_hull_meV_per_atom": 74, "band_gap_eV": 0.0, "band_gap_with_spin_orbit_eV": 0.0, "magnetic_order": "none"}, "notes_on_the_results": {"notes": ["When HSE06 is made self-consistent with spin–orbit coupling, there is still no gap.", "The remaining notes are on the crystal's structure and ground state.", "The ground state's Fermi level lies about 1.6 eV above a gap of about 0.4 eV, with 2 electrons between them for every 14 atoms."]}, "run_times": {"this_property": ["HSE06 single point with band energies (14 atoms, 4×4×4 k-mesh, bands at 2 k-points): 60 s on 16 vCPUs (AMD EPYC).", "r²SCAN+SOC single point with band energies (14 atoms, 108 k-points, with a search for the band edges over many further k-points): 19 s on 16 vCPUs (AMD EPYC).", "HSE06+SOC single point with band energies (14 atoms, 4×4×4 k-mesh, bands at 2 k-points): 6.0 min on 32 vCPUs (AMD EPYC).", "Together these used 3.6 vCPU-hours."]}}